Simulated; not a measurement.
{"formula": "(NF4)(BF4)", "space_group": "Pbcm", "property": "band gap under pressure", "method": {"name": "r²SCAN+rVV10, from cells of slightly less and more volume with the shape and atoms relaxed, at 0 K", "program": "dft", "known_error": "In our tests of r²SCAN on nine mostly stiff crystals without moments, the gap's dE/d ln V was on average 1.0 eV from the measured one and its dE/dP 7 meV per GPa, though a soft crystal's error per GPa can be many times that."}, "notes": ["Its molecules, chains or layers are only weakly bound to one another, so the modulus, and any slope per GPa, is rough.", "The remaining notes are on the crystal's structure and ground state.", "In a crystal of molecules, the gap in r²SCAN+rVV10 was typically 35 to 45% narrower than by G₀W₀ in our tests."], "structure": {"cell": {"a": 4.956, "b": 9.836, "c": 9.531}, "sites": [["B", "4d", 0.0982, 0.0126, 0.25], ["N", "4c", 0.4727, 0.25, 0], ["F", "4d", 0.1841, 0.5052, 0.25], ["F", "4d", 0.1738, 0.1507, 0.25], ["F", "8e", 0.1997, 0.5507, 0.6296], ["F", "8e", 0.3193, 0.1588, 0.5612], ["F", "8e", 0.3738, 0.6896, 0.0939]], "relaxed_in": "r²SCAN+rVV10", "starting_structure": "a calculated one from the Materials Project"}, "values": {"gap_slope_with_pressure_meV_per_GPa": 104, "gap_slope_with_log_volume_eV": -1.92, "least_direct_gap_slope_with_log_volume_eV": -2.42, "hydrostatic_bulk_modulus_GPa": 18.5}, "ground_state": {"method": "r²SCAN+rVV10", "program": "dft", "energy_above_hull_meV_per_atom": 0, "band_gap_eV": 4.92, "magnetic_order": "none"}, "notes_on_the_results": {"notes": ["With 2% less and more volume (steps of 0.02 in ln V), and the shape and atoms relaxed, the pressure changes by +0.39 and −0.35 GPa, which is a bulk modulus of 18.5 GPa. Each 1% of volume changes a by 0.74%, b by 0.04% and c by 0.22%.", "The r²SCAN+rVV10 gap changes by +38 meV when squeezed and by −39 meV when stretched, so dE/d ln V is −1.92 eV and dE/dP is 103.8 meV per GPa.", "The least direct gap changes by +49 meV when squeezed and by −48 meV when stretched, so its dE/d ln V is −2.42 eV and its dE/dP is 131.0 meV per GPa."]}, "run_times": {"this_property": ["r²SCAN+rVV10 relaxation in a fixed cell, 8 runs (40 atoms, 90 k-points): from 16 s (1 step) to 47 s (4 steps) on 16 vCPUs, summing to 3.8 min.", "r²SCAN+rVV10 single point with band energies, 3 runs (40 atoms, 24 k-points, bands at 65 k-points): 13 to 24 s each on 16 vCPUs, summing to 54 s.", "Together these used 75 vCPU-minutes."]}}